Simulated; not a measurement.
{"material": "amorphous Be₂Ta₂O₇ on GaN", "family": "amorphous insulators on GaN and silicon carbide", "design": {"channel": "GaN", "host": "Ta", "guest": "Be", "share": 0.5, "nitrogen": 0}, "what": "one periodic stack of amorphous Be₂Ta₂O₇ and GaN(0001), with two interfaces", "formula": "Be22Ga120Ta22H18N120O86", "method": "Quenched from the melt with the learned potential PET-MAD, and partly relaxed in r²SCAN with the channel's inner planes held. The barriers use this stack's line-up, HSE06 edges for the channel, and dielectric-dependent PBE0 edges for the vibrating glass. The channel is two mirrored halves, whose backs are capped with hydrogen and face each other across a gap.", "check_against_measurements": {"summary": "Barriers for holes were compared with 18 photoemission values from three groups, mostly of simple oxides on GaN. A change of insulator within one group's values was 0.63 eV off, against 1.03 eV for predicting no change, but among the metal oxides alone it was hardly better than predicting no change. Barriers for electrons failed the same check (1.6 eV off, no better than no change), and oxynitrides, the interface's own dipole and the other properties are unchecked.", "properties": {"barrier for holes": {"bar": "missed, with an error in a change of 0.63 eV, where 0.5 was allowed and predicting no change gives 1.03", "least_change_taken_as_resolved": "0.65 eV"}}, "failed": {"barrier for electrons": "an error in a change of 1.63 eV, against a bar of 0.50 and 1.60 for predicting no change"}}, "known_limit": "Against 12 measured cases on GaN and SiC, ten of this method's conduction edges were within about 0.8 eV, as often high as low. MgO's was about 3 eV too low, and that of an oxide of Al and Ti 1.5 eV too high. So a change in the barrier for electrons between insulators was no better than predicting none.", "caveats": ["By our own rule, a cell is partly crystallised if its cations' strongest Bragg peak is over half a perfect crystal's. Glassy ones have 0.15 to 0.4 of it, and some lie between.", "The hybrid's gaps of these glasses can miss those of real films by about 2 eV either way. Silica's is 9.9 eV against a measured 8.9 (Afanas'ev and Stesmans, 2000), and MgO's barriers on GaN are 2.3 eV for holes and 0.1 for electrons, against a measured 1.2 and 2.8 (Supardan and colleagues, 2019)."], "against_photoemission": "This very pair wasn't compared. In the check's Ta₂O₅ on GaN, the insulator's conduction edge over the channel's valence edge is 0.78 eV above one group's measured value, and the barrier for holes is 0.44 eV above one group's measured value. This design may miss by another amount.", "quench_ps": 14.7, "partly_crystallised": false, "strongest_bragg_peak_of_the_cations": 0.205, "barriers_ev": {"electrons": 1.695, "holes": 1.349}, "r2scan_gap_at_one_k_point_ev": 2.219, "largest_force_left_ev_angstrom": 0.095, "structure_from_learned_potential": {"lattice_angstrom": [[9.567, 5.524, 0.0], [-9.567, 5.524, 0.0], [0.0, 0.0, 45.251]], "sites_fractional": [["Ga", 0.9882, 0.4921, 0.6217], ["Ga", 0.1621, 0.8296, 0.6176], ["Ga", 0.9979, 0.9954, 0.6185], ["Ga", 0.1701, 0.3336, 0.6194], ["Ga", 0.3253, 0.6613, 0.6206], ["Ga", 0.328, 0.1616, 0.6177], ["Ga", 0.4973, 0.4973, 0.6194], ["Ga", 0.6639, 0.8314, 0.6201], ["Ga", 0.4929, 0.9938, 0.6216], ["Ga", 0.6588, 0.3253, 0.6206], ["Ga", 0.8323, 0.6672, 0.6178], ["Ga", 0.8465, 0.163, 0.6242], ["N", 0.1567, 0.6573, 0.6059], ["N", 0.3308, 0.9953, 0.6046], ["N", 0.1634, 0.1652, 0.605], ["N", 0.3344, 0.5019, 0.6054], ["N", 0.4947, 0.8291, 0.607], ["N", 0.4963, 0.3309, 0.6052], ["N", 0.6636, 0.6655, 0.6058], ["N", 0.8303, 0.9952, 0.6055], ["N", 0.6697, 0.1599, 0.6088], ["N", 0.8246, 0.4952, 0.6061], ["N", 0.997, 0.8292, 0.6036], ["N", 0.0009, 0.3321, 0.6072], ["Ga", 0.165, 0.6646, 0.5629], ["Ga", 0.3336, 0.9994, 0.5621], ["Ga", 0.1662, 0.1666, 0.5623], ["Ga", 0.3337, 0.5007, 0.5625], ["Ga", 0.4992, 0.833, 0.5633], ["Ga", 0.5002, 0.3335, 0.5625], ["Ga", 0.6662, 0.6669, 0.5626], ["Ga", 0.8328, 0.9999, 0.5628], ["Ga", 0.6677, 0.1652, 0.5643], ["Ga", 0.8324, 0.4991, 0.5628], ["Ga", 0.9998, 0.8331, 0.5616], ["Ga", 0.9995, 0.3327, 0.5635], ["N", 0.0, 0.5, 0.5485], ["N", 0.1667, 0.8333, 0.5485], ["N", 0.0, 0.0, 0.5485], ["N", 0.1667, 0.3333, 0.5485], ["N", 0.3333, 0.6667, 0.5485], ["N", 0.3333, 0.1667, 0.5485], ["N", 0.5, 0.5, 0.5485], ["N", 0.6667, 0.8333, 0.5485], ["N", 0.5, 0.0, 0.5485], ["N", 0.6667, 0.3333, 0.5485], ["N", 0.8333, 0.6667, 0.5485], ["N", 0.8333, 0.1667, 0.5485], ["Ga", 0.0, 0.5, 0.5053], ["Ga", 0.1667, 0.8333, 0.5053], ["Ga", 0.0, 0.0, 0.5053], ["Ga", 0.1667, 0.3333, 0.5053], ["Ga", 0.3333, 0.6667, 0.5053], ["Ga", 0.3333, 0.1667, 0.5053], ["Ga", 0.5, 0.5, 0.5053], ["Ga", 0.6667, 0.8333, 0.5053], ["Ga", 0.5, 0.0, 0.5053], ["Ga", 0.6667, 0.3333, 0.5053], ["Ga", 0.8333, 0.6667, 0.5053], ["Ga", 0.8333, 0.1667, 0.5053], ["N", 0.1667, 0.6667, 0.4911], ["N", 0.3333, 1.0, 0.4911], ["N", 0.1667, 0.1667, 0.4911], ["N", 0.3333, 0.5, 0.4911], ["N", 0.5, 0.8333, 0.4911], ["N", 0.5, 0.3333, 0.4911], ["N", 0.6667, 0.6667, 0.4911], ["N", 0.8333, 1.0, 0.4911], ["N", 0.6667, 0.1667, 0.4911], ["N", 0.8333, 0.5, 0.4911], ["N", 0.0, 0.8333, 0.4911], ["N", 1.0, 0.3333, 0.4911], ["Ga", 0.1667, 0.6667, 0.4479], ["Ga", 0.3333, 1.0, 0.4479], ["Ga", 0.1667, 0.1667, 0.4479], ["Ga", 0.3333, 0.5, 0.4479], ["Ga", 0.5, 0.8333, 0.4479], ["Ga", 0.5, 0.3333, 0.4479], ["Ga", 0.6667, 0.6667, 0.4479], ["Ga", 0.8333, 1.0, 0.4479], ["Ga", 0.6667, 0.1667, 0.4479], ["Ga", 0.8333, 0.5, 0.4479], ["Ga", 0.0, 0.8333, 0.4479], ["Ga", 1.0, 0.3333, 0.4479], ["N", 0.0, 0.5, 0.4337], ["N", 0.1667, 0.8333, 0.4337], ["N", 0.0, 0.0, 0.4337], ["N", 0.1667, 0.3333, 0.4337], ["N", 0.3333, 0.6667, 0.4337], ["N", 0.3333, 0.1667, 0.4337], ["N", 0.5, 0.5, 0.4337], ["N", 0.6667, 0.8333, 0.4337], ["N", 0.5, 0.0, 0.4337], ["N", 0.6667, 0.3333, 0.4337], ["N", 0.8333, 0.6667, 0.4337], ["N", 0.8333, 0.1667, 0.4337], ["Ga", 0.0, 0.5, 0.3905], ["Ga", 0.1667, 0.8333, 0.3905], ["Ga", 0.0, 0.0, 0.3905], ["Ga", 0.1667, 0.3333, 0.3905], ["Ga", 0.3333, 0.6667, 0.3905], ["Ga", 0.3333, 0.1667, 0.3905], ["Ga", 0.5, 0.5, 0.3905], ["Ga", 0.6667, 0.8333, 0.3905], ["Ga", 0.5, 0.0, 0.3905], ["Ga", 0.6667, 0.3333, 0.3905], ["Ga", 0.8333, 0.6667, 0.3905], ["Ga", 0.8333, 0.1667, 0.3905], ["N", 0.1667, 0.6667, 0.3763], ["N", 0.3333, 1.0, 0.3763], ["N", 0.1667, 0.1667, 0.3763], ["N", 0.3333, 0.5, 0.3763], ["N", 0.5, 0.8333, 0.3763], ["N", 0.5, 0.3333, 0.3763], ["N", 0.6667, 0.6667, 0.3763], ["N", 0.8333, 1.0, 0.3763], ["N", 0.6667, 0.1667, 0.3763], ["N", 0.8333, 0.5, 0.3763], ["N", 0.0, 0.8333, 0.3763], ["N", 1.0, 0.3333, 0.3763], ["H", 0.3333, 1.0, 0.3538], ["H", 0.1667, 0.1667, 0.3538], ["H", 0.3333, 0.5, 0.3538], ["H", 0.5, 0.8333, 0.3538], ["H", 0.6667, 0.6667, 0.3538], ["H", 0.6667, 0.1667, 0.3538], ["H", 0.8333, 0.5, 0.3538], ["H", 0.0, 0.8333, 0.3538], ["H", 1.0, 0.3333, 0.3538], ["Ga", 0.0053, 0.5026, 0.9995], ["Ga", 0.1711, 0.8385, 0.0028], ["Ga", 0.0085, 0.0133, 0.0005], ["Ga", 0.1722, 0.3403, 0.0006], ["Ga", 0.3373, 0.6724, 0.0008], ["Ga", 0.3372, 0.1756, 0.0024], ["Ga", 0.5036, 0.5055, 0.0014], ["Ga", 0.6682, 0.8393, 0.9999], ["Ga", 0.5019, 0.0055, 0.9999], ["Ga", 0.6668, 0.3398, 0.9988], ["Ga", 0.8395, 0.6729, 0.9974], ["Ga", 0.8332, 0.1683, 0.0017], ["N", 0.1691, 0.6685, 0.0149], ["N", 0.3383, 0.0079, 0.0149], ["N", 0.1714, 0.1753, 0.0161], ["N", 0.3374, 0.5069, 0.0149], ["N", 0.5022, 0.839, 0.0145], ["N", 0.5047, 0.3418, 0.0156], ["N", 0.6738, 0.6737, 0.0132], ["N", 0.8353, 0.0012, 0.0145], ["N", 0.6678, 0.1729, 0.0137], ["N", 0.8385, 0.5053, 0.0122], ["N", 0.003, 0.8408, 0.013], ["N", 0.0016, 0.3345, 0.0141], ["Ga", 0.1669, 0.6661, 0.0577], ["Ga", 0.3347, 0.0014, 0.0578], ["Ga", 0.1672, 0.1678, 0.0582], ["Ga", 0.3338, 0.5006, 0.0577], ["Ga", 0.5004, 0.834, 0.0575], ["Ga", 0.501, 0.3346, 0.0579], ["Ga", 0.6683, 0.6679, 0.0568], ["Ga", 0.8335, 0.9996, 0.0575], ["Ga", 0.6665, 0.1677, 0.0571], ["Ga", 0.834, 0.5008, 0.0563], ["Ga", 0.9996, 0.8341, 0.0569], ["Ga", 0.0005, 0.3335, 0.0573], ["N", 0.0, 0.5, 0.0715], ["N", 0.1667, 0.8333, 0.0715], ["N", 0.0, 0.0, 0.0715], ["N", 0.1667, 0.3333, 0.0715], ["N", 0.3333, 0.6667, 0.0715], ["N", 0.3333, 0.1667, 0.0715], ["N", 0.5, 0.5, 0.0715], ["N", 0.6667, 0.8333, 0.0715], ["N", 0.5, 0.0, 0.0715], ["N", 0.6667, 0.3333, 0.0715], ["N", 0.8333, 0.6667, 0.0715], ["N", 0.8333, 0.1667, 0.0715], ["Ga", 0.0, 0.5, 0.1148], ["Ga", 0.1667, 0.8333, 0.1148], ["Ga", 0.0, 0.0, 0.1148], ["Ga", 0.1667, 0.3333, 0.1148], ["Ga", 0.3333, 0.6667, 0.1148], ["Ga", 0.3333, 0.1667, 0.1148], ["Ga", 0.5, 0.5, 0.1148], ["Ga", 0.6667, 0.8333, 0.1148], ["Ga", 0.5, 0.0, 0.1148], ["Ga", 0.6667, 0.3333, 0.1148], ["Ga", 0.8333, 0.6667, 0.1148], ["Ga", 0.8333, 0.1667, 0.1148], ["N", 0.1667, 0.6667, 0.1289], ["N", 0.3333, 1.0, 0.1289], ["N", 0.1667, 0.1667, 0.1289], ["N", 0.3333, 0.5, 0.1289], ["N", 0.5, 0.8333, 0.1289], ["N", 0.5, 0.3333, 0.1289], ["N", 0.6667, 0.6667, 0.1289], ["N", 0.8333, 1.0, 0.1289], ["N", 0.6667, 0.1667, 0.1289], ["N", 0.8333, 0.5, 0.1289], ["N", 0.0, 0.8333, 0.1289], ["N", 1.0, 0.3333, 0.1289], ["Ga", 0.1667, 0.6667, 0.1722], ["Ga", 0.3333, 1.0, 0.1722], ["Ga", 0.1667, 0.1667, 0.1722], ["Ga", 0.3333, 0.5, 0.1722], ["Ga", 0.5, 0.8333, 0.1722], ["Ga", 0.5, 0.3333, 0.1722], ["Ga", 0.6667, 0.6667, 0.1722], ["Ga", 0.8333, 1.0, 0.1722], ["Ga", 0.6667, 0.1667, 0.1722], ["Ga", 0.8333, 0.5, 0.1722], ["Ga", 0.0, 0.8333, 0.1722], ["Ga", 1.0, 0.3333, 0.1722], ["N", 0.0, 0.5, 0.1863], ["N", 0.1667, 0.8333, 0.1863], ["N", 0.0, 0.0, 0.1863], ["N", 0.1667, 0.3333, 0.1863], ["N", 0.3333, 0.6667, 0.1863], ["N", 0.3333, 0.1667, 0.1863], ["N", 0.5, 0.5, 0.1863], ["N", 0.6667, 0.8333, 0.1863], ["N", 0.5, 0.0, 0.1863], ["N", 0.6667, 0.3333, 0.1863], ["N", 0.8333, 0.6667, 0.1863], ["N", 0.8333, 0.1667, 0.1863], ["Ga", 0.0, 0.5, 0.2296], ["Ga", 0.1667, 0.8333, 0.2296], ["Ga", 0.0, 0.0, 0.2296], ["Ga", 0.1667, 0.3333, 0.2296], ["Ga", 0.3333, 0.6667, 0.2296], ["Ga", 0.3333, 0.1667, 0.2296], ["Ga", 0.5, 0.5, 0.2296], ["Ga", 0.6667, 0.8333, 0.2296], ["Ga", 0.5, 0.0, 0.2296], ["Ga", 0.6667, 0.3333, 0.2296], ["Ga", 0.8333, 0.6667, 0.2296], ["Ga", 0.8333, 0.1667, 0.2296], ["N", 0.1667, 0.6667, 0.2437], ["N", 0.3333, 1.0, 0.2437], ["N", 0.1667, 0.1667, 0.2437], ["N", 0.3333, 0.5, 0.2437], ["N", 0.5, 0.8333, 0.2437], ["N", 0.5, 0.3333, 0.2437], ["N", 0.6667, 0.6667, 0.2437], ["N", 0.8333, 1.0, 0.2437], ["N", 0.6667, 0.1667, 0.2437], ["N", 0.8333, 0.5, 0.2437], ["N", 0.0, 0.8333, 0.2437], ["N", 1.0, 0.3333, 0.2437], ["H", 0.3333, 1.0, 0.2663], ["H", 0.1667, 0.1667, 0.2663], ["H", 0.3333, 0.5, 0.2663], ["H", 0.5, 0.8333, 0.2663], ["H", 0.6667, 0.6667, 0.2663], ["H", 0.6667, 0.1667, 0.2663], ["H", 0.8333, 0.5, 0.2663], ["H", 0.0, 0.8333, 0.2663], ["H", 1.0, 0.3333, 0.2663], ["O", 0.0402, 0.5298, 0.7602], ["O", 0.7901, 0.4577, 0.8125], ["O", 0.8142, 0.7944, 0.7726], ["O", 0.5001, 0.9913, 0.9585], ["Be", 0.4748, 0.2879, 0.9466], ["O", 0.304, 0.9949, 0.7112], ["O", 0.0119, 0.8744, 0.9107], ["O", 0.2075, 0.4321, 0.7782], ["O", 0.0894, 0.0103, 0.749], ["O", 0.4347, 0.2502, 0.7636], ["O", 0.1965, 0.6708, 0.915], ["Ta", 0.7973, 0.6072, 0.7806], ["Ta", 0.8471, 0.687, 0.9153], ["O", 0.5105, 0.3123, 0.9142], ["Be", 0.4119, 0.7654, 0.8259], ["O", 0.0187, 0.9713, 0.6572], ["Be", 0.4687, 0.3069, 0.8827], ["Ta", 0.7897, 0.3368, 0.6905], ["O", 0.4921, 0.0346, 0.8551], ["Be", 0.9152, 0.0834, 0.9472], ["O", 0.0489, 0.1263, 0.8744], ["Be", 0.0163, 0.0792, 0.6793], ["O", 0.9504, 0.2088, 0.7698], ["O", 0.7314, 0.3052, 0.862], ["Be", 0.4006, 0.2325, 0.7966], ["O", 0.0326, 0.8612, 0.7043], ["O", 0.4666, 0.9707, 0.759], ["O", 0.9137, 0.4358, 0.6598], ["O", 0.7815, 0.4947, 0.9081], ["O", 0.4267, 0.6423, 0.8086], ["O", 0.6665, 0.8403, 0.6616], ["O", 0.2008, 0.1935, 0.9151], ["O", 0.6178, 0.296, 0.6607], ["O", 0.6781, 0.036, 0.8812], ["O", 0.8563, 0.6834, 0.9562], ["O", 0.8146, 0.1293, 0.9616], ["O", 0.2904, 0.6586, 0.6606], ["Be", 0.3912, 0.0913, 0.8465], ["Ta", 0.6652, 0.0447, 0.9299], ["O", 0.3495, 0.6746, 0.9587], ["O", 0.0286, 0.7412, 0.8064], ["Ta", 0.6796, 0.609, 0.6847], ["O", 0.4109, 0.3618, 0.8112], ["O", 0.9261, 0.6832, 0.7477], ["Be", 0.1832, 0.786, 0.7921], ["O", 0.3467, 0.167, 0.8693], ["O", 0.5727, 0.4331, 0.8623], ["O", 0.376, 0.8102, 0.7176], ["O", 0.9201, 0.1347, 0.6607], ["Ta", 0.1766, 0.0285, 0.8927], ["Ta", 0.5264, 0.6759, 0.9354], ["O", 0.2006, 0.3614, 0.9594], ["O", 0.3331, 0.2092, 0.9629], ["O", 0.4905, 0.5045, 0.7177], ["O", 0.6434, 0.8431, 0.9584], ["Ta", 0.4585, 0.134, 0.6837], ["Ta", 0.953, 0.8083, 0.8345], ["Be", 0.0697, 0.672, 0.7423], ["Be", 0.1979, 0.2095, 0.95], ["Be", 0.3241, 0.8992, 0.7395], ["Be", 0.0157, 0.8395, 0.6703], ["Ta", 0.9653, 0.1298, 0.8056], ["O", 0.3396, 0.1536, 0.6576], ["O", 0.387, 0.1036, 0.8127], ["O", 0.6254, 0.3426, 0.9602], ["Be", 0.5304, 0.7584, 0.7876], ["O", 0.0381, 0.0831, 0.9619], ["O", 0.3726, 0.5755, 0.9083], ["O", 0.2278, 0.3592, 0.6581], ["Be", 0.5019, 0.9068, 0.8741], ["O", 0.9087, 0.3289, 0.7184], ["O", 0.661, 0.1811, 0.7984], ["O", 0.7138, 0.1488, 0.676], ["O", 0.2031, 0.8346, 0.9636], ["O", 0.8381, 0.6945, 0.6597], ["Be", 0.1665, 0.0187, 0.7163], ["Be", 0.5117, 0.8593, 0.7373], ["Be", 0.6662, 0.3499, 0.9245], ["O", 0.1297, 0.2564, 0.8201], ["O", 0.1225, 0.9276, 0.8565], ["Ta", 0.7478, 0.998, 0.6872], ["O", 0.6438, 0.9615, 0.7199], ["Ta", 0.7509, 0.4792, 0.8545], ["O", 0.8994, 0.668, 0.8693], ["O", 0.2954, 0.9695, 0.9102], ["O", 0.1028, 0.6533, 0.7081], ["O", 0.42, 0.2742, 0.7051], ["Ta", 0.3175, 0.8409, 0.9337], ["O", 0.6822, 0.6973, 0.912], ["O", 0.7148, 0.7337, 0.7159], ["O", 0.8226, 0.8602, 0.862], ["O", 0.4385, 0.9695, 0.6622], ["O", 0.1347, 0.8095, 0.6578], ["O", 0.5709, 0.8919, 0.808], ["Ta", 0.2522, 0.7685, 0.6855], ["O", 0.8459, 0.1175, 0.8362], ["Ta", 0.9219, 0.8654, 0.7368], ["O", 0.8999, 0.0009, 0.7079], ["Ta", 0.4951, 0.0091, 0.7985], ["O", 0.8406, 0.0311, 0.9169], ["Be", 0.5738, 0.6441, 0.7403], ["O", 0.7287, 0.4864, 0.7028], ["O", 0.3158, 0.8245, 0.8115], ["Ta", 0.8524, 0.0275, 0.873], ["Ta", 0.1741, 0.4972, 0.934], ["O", 0.1614, 0.1572, 0.6992], ["O", 0.0861, 0.3589, 0.906], ["O", 0.1936, 0.8046, 0.7587], ["O", 0.73, 0.4102, 0.7618], ["Be", 0.1287, 0.255, 0.8955], ["Be", 0.6454, 0.1467, 0.8643], ["O", 0.6816, 0.2086, 0.9206], ["Ta", 0.5598, 0.3709, 0.7372], ["O", 0.9715, 0.9671, 0.8121], ["Be", 0.7314, 0.3325, 0.7905], ["O", 0.618, 0.5504, 0.7626], ["O", 0.5175, 0.5144, 0.6608], ["O", 0.4277, 0.7593, 0.8604], ["O", 0.2847, 0.4794, 0.8542], ["O", 0.7688, 0.6565, 0.8223], ["O", 0.5294, 0.7437, 0.7547], ["O", 0.496, 0.87, 0.9126], ["O", 0.6065, 0.2322, 0.7165], ["O", 0.5111, 0.5412, 0.9606], ["Be", 0.3617, 0.61, 0.8736], ["O", 0.2005, 0.4134, 0.7185], ["Ta", 0.0654, 0.3882, 0.7486], ["Ta", 0.3067, 0.4465, 0.8144], ["Ta", 0.2956, 0.3497, 0.6943], ["O", 0.041, 0.4906, 0.9599]]}, "structure_after_r2scan": {"lattice_angstrom": [[9.567, 5.524, 0.0], [-9.567, 5.524, 0.0], [0.0, 0.0, 45.251]], "sites_fractional": [["Ga", 0.9896, 0.4912, 0.6215], ["Ga", 0.1637, 0.8286, 0.6176], ["Ga", 0.9994, 0.9945, 0.6189], ["Ga", 0.1715, 0.3325, 0.6197], ["Ga", 0.3269, 0.6608, 0.6202], ["Ga", 0.3295, 0.161, 0.6178], ["Ga", 0.4991, 0.4969, 0.6192], ["Ga", 0.6652, 0.8308, 0.6201], ["Ga", 0.4944, 0.9934, 0.6214], ["Ga", 0.6599, 0.3241, 0.6204], ["Ga", 0.8331, 0.6661, 0.6179], ["Ga", 0.8475, 0.1615, 0.6244], ["N", 0.1581, 0.6566, 0.6059], ["N", 0.332, 0.9947, 0.6046], ["N", 0.1646, 0.1642, 0.6052], ["N", 0.3356, 0.5009, 0.6054], ["N", 0.4962, 0.8287, 0.6069], ["N", 0.4975, 0.3301, 0.6052], ["N", 0.6652, 0.6654, 0.6057], ["N", 0.832, 0.9945, 0.6056], ["N", 0.6709, 0.1591, 0.6085], ["N", 0.8257, 0.4943, 0.6062], ["N", 0.9983, 0.8282, 0.6038], ["N", 0.0022, 0.331, 0.6074], ["Ga", 0.1651, 0.6646, 0.5629], ["Ga", 0.3337, 0.9994, 0.5622], ["Ga", 0.1663, 0.1665, 0.5624], ["Ga", 0.3338, 0.5005, 0.5626], ["Ga", 0.4995, 0.833, 0.5633], ["Ga", 0.5002, 0.3334, 0.5625], ["Ga", 0.6665, 0.667, 0.5626], ["Ga", 0.833, 0.9999, 0.563], ["Ga", 0.6678, 0.165, 0.5642], ["Ga", 0.8324, 0.4992, 0.5629], ["Ga", 0.9998, 0.833, 0.5617], ["Ga", 0.9998, 0.3326, 0.5636], ["N", 0.0, 0.5, 0.5485], ["N", 0.1667, 0.8333, 0.5485], ["N", 0.0, 0.0, 0.5485], ["N", 0.1667, 0.3333, 0.5485], ["N", 0.3333, 0.6667, 0.5485], ["N", 0.3333, 0.1667, 0.5485], ["N", 0.5, 0.5, 0.5485], ["N", 0.6667, 0.8333, 0.5485], ["N", 0.5, 0.0, 0.5485], ["N", 0.6667, 0.3333, 0.5485], ["N", 0.8333, 0.6667, 0.5485], ["N", 0.8333, 0.1667, 0.5485], ["Ga", 0.0, 0.5, 0.5053], ["Ga", 0.1667, 0.8333, 0.5053], ["Ga", 0.0, 0.0, 0.5053], ["Ga", 0.1667, 0.3333, 0.5053], ["Ga", 0.3333, 0.6667, 0.5053], ["Ga", 0.3333, 0.1667, 0.5053], ["Ga", 0.5, 0.5, 0.5053], ["Ga", 0.6667, 0.8333, 0.5053], ["Ga", 0.5, 0.0, 0.5053], ["Ga", 0.6667, 0.3333, 0.5053], ["Ga", 0.8333, 0.6667, 0.5053], ["Ga", 0.8333, 0.1667, 0.5053], ["N", 0.1667, 0.6667, 0.4911], ["N", 0.3333, 1.0, 0.4911], ["N", 0.1667, 0.1667, 0.4911], ["N", 0.3333, 0.5, 0.4911], ["N", 0.5, 0.8333, 0.4911], ["N", 0.5, 0.3333, 0.4911], ["N", 0.6667, 0.6667, 0.4911], ["N", 0.8333, 1.0, 0.4911], ["N", 0.6667, 0.1667, 0.4911], ["N", 0.8333, 0.5, 0.4911], ["N", 0.0, 0.8333, 0.4911], ["N", 1.0, 0.3333, 0.4911], ["Ga", 0.1667, 0.6667, 0.4479], ["Ga", 0.3333, 1.0, 0.4479], ["Ga", 0.1667, 0.1667, 0.4479], ["Ga", 0.3333, 0.5, 0.4479], ["Ga", 0.5, 0.8333, 0.4479], ["Ga", 0.5, 0.3333, 0.4479], ["Ga", 0.6667, 0.6667, 0.4479], ["Ga", 0.8333, 1.0, 0.4479], ["Ga", 0.6667, 0.1667, 0.4479], ["Ga", 0.8333, 0.5, 0.4479], ["Ga", 0.0, 0.8333, 0.4479], ["Ga", 1.0, 0.3333, 0.4479], ["N", 0.0, 0.5, 0.4337], ["N", 0.1667, 0.8333, 0.4337], ["N", 0.0, 0.0, 0.4337], ["N", 0.1667, 0.3333, 0.4337], ["N", 0.3333, 0.6667, 0.4337], ["N", 0.3333, 0.1667, 0.4337], ["N", 0.5, 0.5, 0.4337], ["N", 0.6667, 0.8333, 0.4337], ["N", 0.5, 0.0, 0.4337], ["N", 0.6667, 0.3333, 0.4337], ["N", 0.8333, 0.6667, 0.4337], ["N", 0.8333, 0.1667, 0.4337], ["Ga", 0.0, 0.5, 0.3905], ["Ga", 0.1667, 0.8333, 0.3905], ["Ga", 0.0, 0.0, 0.3905], ["Ga", 0.1667, 0.3333, 0.3905], ["Ga", 0.3333, 0.6667, 0.3905], ["Ga", 0.3333, 0.1667, 0.3905], ["Ga", 0.5, 0.5, 0.3905], ["Ga", 0.6667, 0.8333, 0.3905], ["Ga", 0.5, 0.0, 0.3905], ["Ga", 0.6667, 0.3333, 0.3905], ["Ga", 0.8333, 0.6667, 0.3905], ["Ga", 0.8333, 0.1667, 0.3905], ["N", 0.1667, 0.6667, 0.3763], ["N", 0.3333, 1.0, 0.3763], ["N", 0.1667, 0.1667, 0.3763], ["N", 0.3333, 0.5, 0.3763], ["N", 0.5, 0.8333, 0.3763], ["N", 0.5, 0.3333, 0.3763], ["N", 0.6667, 0.6667, 0.3763], ["N", 0.8333, 1.0, 0.3763], ["N", 0.6667, 0.1667, 0.3763], ["N", 0.8333, 0.5, 0.3763], ["N", 0.0, 0.8333, 0.3763], ["N", 1.0, 0.3333, 0.3763], ["H", 0.3333, 1.0, 0.3538], ["H", 0.1667, 0.1667, 0.3538], ["H", 0.3333, 0.5, 0.3538], ["H", 0.5, 0.8333, 0.3538], ["H", 0.6667, 0.6667, 0.3538], ["H", 0.6667, 0.1667, 0.3538], ["H", 0.8333, 0.5, 0.3538], ["H", 0.0, 0.8333, 0.3538], ["H", 1.0, 0.3333, 0.3538], ["Ga", 0.0036, 0.5014, 0.9994], ["Ga", 0.1696, 0.8372, 0.0026], ["Ga", 0.0067, 0.0122, 0.0002], ["Ga", 0.1709, 0.3393, 0.0004], ["Ga", 0.3355, 0.6713, 0.0007], ["Ga", 0.3352, 0.1743, 0.002], ["Ga", 0.5021, 0.5046, 0.0014], ["Ga", 0.6664, 0.8379, 0.9999], ["Ga", 0.5002, 0.0041, 0.9997], ["Ga", 0.6646, 0.3387, 0.9984], ["Ga", 0.8379, 0.6715, 0.9972], ["Ga", 0.8316, 0.1673, 0.0015], ["N", 0.1677, 0.6674, 0.0149], ["N", 0.3368, 0.0069, 0.0147], ["N", 0.1699, 0.1744, 0.0159], ["N", 0.3361, 0.506, 0.0148], ["N", 0.5008, 0.8381, 0.0145], ["N", 0.5027, 0.3405, 0.0154], ["N", 0.6725, 0.6727, 0.0131], ["N", 0.8338, 0.0003, 0.0145], ["N", 0.6663, 0.1719, 0.0135], ["N", 0.8368, 0.5041, 0.0121], ["N", 0.0016, 0.8397, 0.0129], ["N", 0.0004, 0.3334, 0.014], ["Ga", 0.1668, 0.666, 0.0576], ["Ga", 0.3346, 0.0014, 0.0576], ["Ga", 0.167, 0.1678, 0.0581], ["Ga", 0.3336, 0.5006, 0.0576], ["Ga", 0.5001, 0.8339, 0.0574], ["Ga", 0.5006, 0.3344, 0.0578], ["Ga", 0.6682, 0.6678, 0.0568], ["Ga", 0.8333, 0.9995, 0.0574], ["Ga", 0.6661, 0.1676, 0.057], ["Ga", 0.8337, 0.5006, 0.0562], ["Ga", 0.9993, 0.834, 0.0568], ["Ga", 0.0004, 0.3334, 0.0572], ["N", 0.0, 0.5, 0.0715], ["N", 0.1667, 0.8333, 0.0715], ["N", 0.0, 0.0, 0.0715], ["N", 0.1667, 0.3333, 0.0715], ["N", 0.3333, 0.6667, 0.0715], ["N", 0.3333, 0.1667, 0.0715], ["N", 0.5, 0.5, 0.0715], ["N", 0.6667, 0.8333, 0.0715], ["N", 0.5, 0.0, 0.0715], ["N", 0.6667, 0.3333, 0.0715], ["N", 0.8333, 0.6667, 0.0715], ["N", 0.8333, 0.1667, 0.0715], ["Ga", 0.0, 0.5, 0.1148], ["Ga", 0.1667, 0.8333, 0.1148], ["Ga", 0.0, 0.0, 0.1148], ["Ga", 0.1667, 0.3333, 0.1148], ["Ga", 0.3333, 0.6667, 0.1148], ["Ga", 0.3333, 0.1667, 0.1148], ["Ga", 0.5, 0.5, 0.1148], ["Ga", 0.6667, 0.8333, 0.1148], ["Ga", 0.5, 0.0, 0.1148], ["Ga", 0.6667, 0.3333, 0.1148], ["Ga", 0.8333, 0.6667, 0.1148], ["Ga", 0.8333, 0.1667, 0.1148], ["N", 0.1667, 0.6667, 0.1289], ["N", 0.3333, 1.0, 0.1289], ["N", 0.1667, 0.1667, 0.1289], ["N", 0.3333, 0.5, 0.1289], ["N", 0.5, 0.8333, 0.1289], ["N", 0.5, 0.3333, 0.1289], ["N", 0.6667, 0.6667, 0.1289], ["N", 0.8333, 1.0, 0.1289], ["N", 0.6667, 0.1667, 0.1289], ["N", 0.8333, 0.5, 0.1289], ["N", 0.0, 0.8333, 0.1289], ["N", 1.0, 0.3333, 0.1289], ["Ga", 0.1667, 0.6667, 0.1722], ["Ga", 0.3333, 1.0, 0.1722], ["Ga", 0.1667, 0.1667, 0.1722], ["Ga", 0.3333, 0.5, 0.1722], ["Ga", 0.5, 0.8333, 0.1722], ["Ga", 0.5, 0.3333, 0.1722], ["Ga", 0.6667, 0.6667, 0.1722], ["Ga", 0.8333, 1.0, 0.1722], ["Ga", 0.6667, 0.1667, 0.1722], ["Ga", 0.8333, 0.5, 0.1722], ["Ga", 0.0, 0.8333, 0.1722], ["Ga", 1.0, 0.3333, 0.1722], ["N", 0.0, 0.5, 0.1863], ["N", 0.1667, 0.8333, 0.1863], ["N", 0.0, 0.0, 0.1863], ["N", 0.1667, 0.3333, 0.1863], ["N", 0.3333, 0.6667, 0.1863], ["N", 0.3333, 0.1667, 0.1863], ["N", 0.5, 0.5, 0.1863], ["N", 0.6667, 0.8333, 0.1863], ["N", 0.5, 0.0, 0.1863], ["N", 0.6667, 0.3333, 0.1863], ["N", 0.8333, 0.6667, 0.1863], ["N", 0.8333, 0.1667, 0.1863], ["Ga", 0.0, 0.5, 0.2296], ["Ga", 0.1667, 0.8333, 0.2296], ["Ga", 0.0, 0.0, 0.2296], ["Ga", 0.1667, 0.3333, 0.2296], ["Ga", 0.3333, 0.6667, 0.2296], ["Ga", 0.3333, 0.1667, 0.2296], ["Ga", 0.5, 0.5, 0.2296], ["Ga", 0.6667, 0.8333, 0.2296], ["Ga", 0.5, 0.0, 0.2296], ["Ga", 0.6667, 0.3333, 0.2296], ["Ga", 0.8333, 0.6667, 0.2296], ["Ga", 0.8333, 0.1667, 0.2296], ["N", 0.1667, 0.6667, 0.2437], ["N", 0.3333, 1.0, 0.2437], ["N", 0.1667, 0.1667, 0.2437], ["N", 0.3333, 0.5, 0.2437], ["N", 0.5, 0.8333, 0.2437], ["N", 0.5, 0.3333, 0.2437], ["N", 0.6667, 0.6667, 0.2437], ["N", 0.8333, 1.0, 0.2437], ["N", 0.6667, 0.1667, 0.2437], ["N", 0.8333, 0.5, 0.2437], ["N", 0.0, 0.8333, 0.2437], ["N", 1.0, 0.3333, 0.2437], ["H", 0.3333, 1.0, 0.2663], ["H", 0.1667, 0.1667, 0.2663], ["H", 0.3333, 0.5, 0.2663], ["H", 0.5, 0.8333, 0.2663], ["H", 0.6667, 0.6667, 0.2663], ["H", 0.6667, 0.1667, 0.2663], ["H", 0.8333, 0.5, 0.2663], ["H", 0.0, 0.8333, 0.2663], ["H", 1.0, 0.3333, 0.2663], ["O", 0.0438, 0.5263, 0.7605], ["O", 0.7924, 0.4533, 0.8131], ["O", 0.8204, 0.7898, 0.7728], ["O", 0.4951, 0.9879, 0.9583], ["Be", 0.47, 0.2846, 0.9463], ["O", 0.3084, 0.9938, 0.7116], ["O", 0.0062, 0.8708, 0.9107], ["O", 0.2084, 0.4218, 0.7777], ["O", 0.0939, 0.0084, 0.7495], ["O", 0.4372, 0.249, 0.7637], ["O", 0.1897, 0.6662, 0.9148], ["Ta", 0.8023, 0.6019, 0.7805], ["Ta", 0.8423, 0.6834, 0.915], ["O", 0.5052, 0.3076, 0.9138], ["Be", 0.4058, 0.7593, 0.826], ["O", 0.0226, 0.9687, 0.6574], ["Be", 0.4636, 0.3016, 0.8821], ["Ta", 0.7928, 0.3352, 0.6902], ["O", 0.4873, 0.0287, 0.8552], ["Be", 0.9093, 0.0786, 0.947], ["O", 0.042, 0.1218, 0.8742], ["Be", 0.0199, 0.0762, 0.6796], ["O", 0.9469, 0.2069, 0.7698], ["O", 0.7271, 0.2987, 0.8623], ["Be", 0.3966, 0.2255, 0.7963], ["O", 0.0389, 0.8599, 0.7045], ["O", 0.4681, 0.9675, 0.7591], ["O", 0.9169, 0.4357, 0.6598], ["O", 0.7748, 0.4898, 0.9073], ["O", 0.4169, 0.6343, 0.8086], ["O", 0.6708, 0.8393, 0.6617], ["O", 0.1966, 0.1927, 0.9145], ["O", 0.6207, 0.2931, 0.6605], ["O", 0.6714, 0.0301, 0.8818], ["O", 0.8502, 0.6782, 0.956], ["O", 0.8094, 0.1251, 0.9615], ["O", 0.296, 0.6589, 0.6604], ["Be", 0.3856, 0.0841, 0.8463], ["Ta", 0.6601, 0.0412, 0.9297], ["O", 0.3448, 0.6714, 0.9586], ["O", 0.0267, 0.7393, 0.8061], ["Ta", 0.6821, 0.6077, 0.685], ["O", 0.4002, 0.3497, 0.8116], ["O", 0.9291, 0.6778, 0.7473], ["Be", 0.1816, 0.7841, 0.792], ["O", 0.3421, 0.1612, 0.8689], ["O", 0.5683, 0.4259, 0.8615], ["O", 0.3799, 0.8084, 0.7176], ["O", 0.925, 0.1322, 0.6609], ["Ta", 0.171, 0.0255, 0.8923], ["Ta", 0.5217, 0.6721, 0.9356], ["O", 0.1969, 0.359, 0.9592], ["O", 0.3282, 0.2054, 0.9624], ["O", 0.4947, 0.5024, 0.7176], ["O", 0.6389, 0.8386, 0.9586], ["Ta", 0.4616, 0.1319, 0.6836], ["Ta", 0.9473, 0.8052, 0.8341], ["Be", 0.0734, 0.6676, 0.7421], ["Be", 0.1933, 0.2071, 0.9495], ["Be", 0.3268, 0.8961, 0.7395], ["Be", 0.0211, 0.8383, 0.6706], ["Ta", 0.956, 0.126, 0.8058], ["O", 0.3431, 0.1521, 0.6576], ["O", 0.3821, 0.0962, 0.8124], ["O", 0.6208, 0.3406, 0.9599], ["Be", 0.5239, 0.7499, 0.7879], ["O", 0.0337, 0.0808, 0.9616], ["O", 0.3672, 0.5712, 0.9086], ["O", 0.2327, 0.3563, 0.6583], ["Be", 0.4956, 0.9003, 0.8743], ["O", 0.912, 0.3262, 0.718], ["O", 0.659, 0.1765, 0.7986], ["O", 0.7191, 0.147, 0.6754], ["O", 0.1976, 0.8311, 0.9634], ["O", 0.8404, 0.6914, 0.6599], ["Be", 0.1708, 0.0153, 0.7167], ["Be", 0.5154, 0.8554, 0.7372], ["Be", 0.6612, 0.3463, 0.9243], ["O", 0.1152, 0.2578, 0.8214], ["O", 0.1168, 0.9238, 0.8565], ["Ta", 0.7527, 0.9965, 0.6874], ["O", 0.6476, 0.9597, 0.72], ["Ta", 0.7477, 0.4733, 0.8551], ["O", 0.8951, 0.6656, 0.8693], ["O", 0.2882, 0.9624, 0.9096], ["O", 0.1064, 0.6481, 0.708], ["O", 0.424, 0.272, 0.7051], ["Ta", 0.3114, 0.8363, 0.9335], ["O", 0.6766, 0.6934, 0.9119], ["O", 0.719, 0.7314, 0.7166], ["O", 0.8161, 0.855, 0.8615], ["O", 0.4423, 0.9683, 0.6622], ["O", 0.1392, 0.8082, 0.658], ["O", 0.5653, 0.8833, 0.8082], ["Ta", 0.2554, 0.7654, 0.6856], ["O", 0.8343, 0.1094, 0.8365], ["Ta", 0.9274, 0.8631, 0.7371], ["O", 0.9046, 0.9978, 0.7081], ["Ta", 0.4934, 0.0041, 0.7987], ["O", 0.8343, 0.0256, 0.9169], ["Be", 0.5794, 0.6419, 0.7406], ["O", 0.7317, 0.4842, 0.7027], ["O", 0.3117, 0.8198, 0.8116], ["Ta", 0.8457, 0.0218, 0.8729], ["Ta", 0.1681, 0.4931, 0.9338], ["O", 0.1651, 0.1532, 0.6993], ["O", 0.0794, 0.3554, 0.9058], ["O", 0.1954, 0.8012, 0.7584], ["O", 0.7335, 0.4062, 0.7621], ["Be", 0.1238, 0.2529, 0.8947], ["Be", 0.641, 0.1402, 0.8641], ["O", 0.6772, 0.2054, 0.9207], ["Ta", 0.563, 0.3687, 0.7373], ["O", 0.9714, 0.9678, 0.8122], ["Be", 0.7325, 0.3284, 0.791], ["O", 0.6224, 0.5471, 0.7625], ["O", 0.5239, 0.513, 0.6603], ["O", 0.4216, 0.753, 0.8606], ["O", 0.2813, 0.4721, 0.8552], ["O", 0.7661, 0.6506, 0.8222], ["O", 0.5322, 0.74, 0.7549], ["O", 0.49, 0.8646, 0.9127], ["O", 0.6097, 0.2301, 0.7162], ["O", 0.506, 0.5372, 0.9606], ["Be", 0.3573, 0.6042, 0.8739], ["O", 0.202, 0.4096, 0.7184], ["Ta", 0.0667, 0.384, 0.7485], ["Ta", 0.2997, 0.4376, 0.815], ["Ta", 0.2976, 0.3451, 0.6945], ["O", 0.0354, 0.4877, 0.9597]]}, "definitions": "The barrier for holes is the channel's valence edge less the insulator's, and that for electrons is the insulator's conduction edge less the channel's. By our own rule, the glass's valence edge passes over one filled level for every 20 anions, which in oxides usually puts it 0.2 to 0.7 eV under the highest, and with nitrogen can put it further. Its conduction edge passes over up to as many empty levels that are spread over fewer than ten atoms.", "run_times": ["r²SCAN and HSE06 on the channel's crystal (4 atoms): 11 s on 16 vCPUs (Intel Xeon).", "melt, quench and vibrations of the glass with PET-MAD, 6 runs (110 atoms): 1,181 to 3,179 s each on 4 vCPUs (AMD EPYC, Intel Xeon).", "r²SCAN relaxation of the glass in the DFT code, 6 runs (110 atoms): 138 to 606 s each on 16 vCPUs (AMD EPYC, Intel Xeon).", "levels of the glass in the DFT code, once with HSE06 and twice with dielectric-dependent PBE0, 6 runs (110 atoms): 315 to 373 s each on 16 vCPUs (AMD EPYC, Intel Xeon).", "melt and quench of the insulator on the channel with PET-MAD, 10 runs (298 atoms): 707 to 2,955 s each on 16 vCPUs (AMD EPYC, Intel Xeon).", "r²SCAN relaxation of the stack in the DFT code, 10 runs (388 atoms): 319 to 701 s each on 16 vCPUs (AMD EPYC, Intel Xeon)."]}